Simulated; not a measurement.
{"material": "amorphous Co₆₉B₂₄Zr₇", "nominal_atomic_percent": {"B": 24.0, "Co": 69.0, "Zr": 7.0}, "how_its_cells_were_made": "The learned potential PET-OMat-S 1.0 cooled 4 melts of about 100 atoms (starting temperature 2400 to 2600 K) at 66 to 70 K/ps, with its pressure corrected to DFT's, to 45% of their starting temperature, and then to 300 K in a few ps. VASP, in r²SCAN at one k-point, with collinear spin from a ferromagnetic start, then relaxed each glass's atoms and volume at 0 K. So fast a quench leaves more disorder than a real glass has, and the composition may really crystallise or unmix.", "cell": "Number 2 of 4. One cell's values scatter about the glass's.", "atoms_in_the_cell": {"B": 24, "Co": 70, "Zr": 7}, "structure": {"method": "A learned potential's quench, relaxed in r²SCAN by VASP.", "cubic_cell_side_angstrom": 10.119, "positions_angstrom": {"B": [[7.15, 3.02, 6.08], [3.25, 9.65, 9.73], [4.09, 8.34, 7.14], [2.63, 9.15, 2.36], [1.07, 10.0, 2.71], [7.61, 0.03, 10.01], [6.46, 8.03, 1.88], [4.78, 4.61, 4.22], [9.11, 7.91, 4.36], [4.41, 1.56, 4.97], [2.75, 8.59, 4.07], [9.44, 0.65, 5.33], [7.3, 7.71, 6.91], [4.14, 2.11, 8.15], [8.28, 1.26, 8.56], [4.39, 4.67, 0.1], [2.14, 3.42, 5.58], [9.33, 6.2, 9.85], [1.2, 0.66, 5.71], [1.89, 0.36, 7.31], [6.28, 5.02, 5.01], [4.99, 3.27, 2.81], [3.99, 9.74, 1.23], [1.03, 3.99, 8.55]], "Co": [[10.11, 9.9, 7.22], [9.63, 5.93, 4.2], [0.55, 3.81, 4.3], [9.98, 8.11, 9.14], [6.59, 0.72, 4.67], [1.15, 9.34, 0.79], [1.5, 7.03, 4.76], [5.93, 5.36, 9.09], [6.09, 4.25, 1.37], [8.4, 2.36, 4.49], [7.46, 3.12, 8.04], [4.5, 9.64, 5.09], [1.63, 3.27, 2.02], [9.09, 3.17, 2.14], [4.63, 8.53, 2.63], [5.5, 6.9, 7.3], [0.82, 6.92, 0.74], [3.05, 7.9, 0.55], [2.58, 0.48, 4.15], [7.19, 5.31, 7.03], [5.88, 2.98, 4.55], [5.47, 1.74, 6.66], [7.99, 4.42, 10.05], [3.81, 3.03, 1.16], [2.6, 5.43, 0.65], [2.94, 1.81, 6.32], [6.0, 6.14, 3.09], [2.7, 5.08, 4.63], [3.84, 0.1, 7.88], [7.71, 4.55, 3.56], [8.79, 4.47, 5.75], [0.23, 1.41, 1.38], [9.56, 2.72, 9.45], [5.44, 3.1, 9.32], [3.25, 2.84, 3.91], [2.76, 6.66, 6.87], [7.53, 2.01, 0.35], [9.36, 4.88, 8.18], [2.43, 8.98, 6.07], [0.48, 9.27, 4.59], [9.59, 0.26, 9.67], [7.85, 1.08, 6.63], [8.24, 9.09, 5.65], [4.84, 6.49, 1.08], [8.02, 9.19, 8.18], [3.86, 4.96, 2.54], [1.39, 6.07, 8.75], [1.19, 5.39, 2.69], [6.86, 2.26, 2.53], [6.02, 9.34, 6.77], [2.71, 7.05, 2.67], [6.52, 8.65, 3.96], [7.83, 6.84, 8.7], [7.14, 6.39, 0.81], [1.22, 4.86, 6.6], [3.04, 3.9, 8.81], [7.45, 6.73, 5.13], [6.28, 10.07, 1.41], [2.61, 1.08, 1.86], [9.11, 5.53, 1.77], [6.25, 0.84, 8.67], [8.07, 7.23, 2.83], [0.53, 1.61, 3.83], [4.44, 1.09, 0.03], [3.8, 6.38, 8.9], [0.26, 7.86, 2.68], [0.49, 4.45, 0.36], [8.3, 8.39, 0.65], [2.07, 8.59, 8.47], [4.8, 1.07, 2.98]], "Zr": [[4.5, 6.99, 4.94], [10.12, 2.48, 6.84], [9.87, 7.22, 6.73], [8.63, 10.1, 2.78], [4.47, 4.21, 6.68], [5.55, 8.49, 9.5], [1.91, 1.67, 9.39]]}}, "density": {"method": "The volume that VASP's r²SCAN gave after the learned potential's quench.", "known_error": "Against 31 measured amorphous metals it was 3% high on average, and its root-mean-square error in a change was 9%.", "g_per_cm3": 8.05}}